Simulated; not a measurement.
{"formula": "Sc2N", "space_group": "P6_3mc", "property": "Bader charges", "method": {"name": "r²SCAN, with Bader's analysis of the density", "program": "our DFT code", "known_error": "In our tests on over 100 crystals, our DFT code's and VASP's mean charges of an element differed by 0.01 e in the median, and by about 0.3 e at most, in perchlorates, where our DFT code's match a calculation with all the electrons."}, "notes": ["A Bader charge is not an oxidation state: in a salt it's usually smaller, and in an alloy it also counts how the atoms share the space.", "Our own script averages the atoms' charges, and gives any maximum of the density on a bond between two like atoms of a non-metal or metalloid to those atoms.", "Electrons between the atoms, as in an electride, count as an atom's unless the density has a maximum there."], "caution": "The crystal's structure or ground state is in some doubt; see the notes after the results.", "values": {"mean_charges_e": {"Sc": 1.2, "N": -2.07}, "mean_basin_volumes_Å3": {"Sc": 14.9, "N": 15.1}, "electrons_outside_the_atoms_per_formula_unit": 0.34}, "structure": {"cell": {"a": 3.221, "c": 10.721}, "sites": [["Sc", "2a", 0, 0, 0], ["Sc", "2b", "1/3", "2/3", 0.2276], ["N", "2b", "1/3", "2/3", 0.6111]], "relaxed_in": "r²SCAN", "starting_structure": "a calculated one from the Alexandria database"}, "ground_state": {"method": "r²SCAN", "program": "our DFT code", "energy_above_hull_meV_per_atom": 51, "magnetic_order": "antiferromagnetic"}, "notes_on_the_results": {"notes": ["The density has maxima away from the nuclei, whose 0.34 electrons per formula unit belong to no atom.", "The basins leave out 7% of the cell, where the density is under 0.001 electrons per bohr³ or belongs to no atom.", "The remaining notes are on the crystal's structure and ground state.", "DFT often gives a metal weak moments that the real one lacks, so this one's may not be real."]}, "run_times": {"this_property": ["Our DFT code, r²SCAN single point with Bader charges (6 atoms, 1,125 k-points, spin-polarised): 97 s on 4 vCPUs (AMD EPYC)."]}}